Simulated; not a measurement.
{"formula": "KTlSn2Cl6", "space_group": "C2/c", "property": "Mössbauer parameters", "of": {"nucleus": "119Sn"}, "method": {"name": "r²SCAN+rVV10", "program": "dft", "known_error": "In our tests its isomer shifts missed 27 measured ones by 0.12 mm/s on average, and its splittings were typically a quarter off, and too large for tin(II)."}, "notes": ["The parameters are for atoms at rest. Velocities are for the γ ray of 23.87 keV. The splitting has the sign of eQVzz, for the excited level's tabulated quadrupole moment Q of −132 mb (Stone, IAEA, INDC(NDS)-0833, 2021).", "The isomer shift is against CaSnO₃ or SnO₂, from the density at the nucleus by a straight line that is fitted to the measured shifts of 27 sites. How well it ranks similar crystals hasn't been tested.", "Spin–orbit coupling is left out, which can move the gradients at and beside Tl and Sn. In our tests it moved some heavy elements' by next to nothing, and Bi's in Bi₂Se₃ by over half.", "The remaining notes are on the crystal's structure and ground state.", "Without spin–orbit coupling, the gap in r²SCAN+rVV10 of a halide of Tl or Pb is typically about 10% too narrow.", "With spin–orbit coupling a gap in r²SCAN+rVV10 is usually too narrow, so it needn't be nearer the real one than the gap without."], "caution": "The crystal's structure or ground state is in some doubt; see the notes after the results.", "values": {"sites": {"Sn": {"isomer_shift_mm_per_s": 3.8, "quadrupole_splitting_mm_per_s": 0.87, "Vzz_1e21_V_per_m2": -9.81, "asymmetry": 0.66, "Vzz_axis": "at 43° to its shortest bond (to Cl)"}}}, "structure": {"cell": {"a": 15.869, "b": 10.157, "c": 8.363, "beta": 120.32}, "sites": [["K", "4e", 0, 0.173, 0.25], ["Tl", "4e", 0, 0.663, 0.25], ["Sn", "8f", 0.2439, 0.031, 1.1603], ["Cl", "8f", 0.1091, 0.0734, 0.708], ["Cl", "8f", 0.1654, 0.254, 0.1614], ["Cl", "8f", 0.112, 0.411, 0.5124]], "relaxed_in": "r²SCAN+rVV10", "starting_structure": "a calculated one from the Alexandria database"}, "ground_state": {"method": "r²SCAN+rVV10", "program": "dft", "energy_above_hull_meV_per_atom": 33, "magnetic_order": "none"}, "notes_on_the_results": {"notes": ["By Löwdin's projections, Sn's valence shell holds 1.87 s and 1.42 p electrons, of which the p orbital along the axis of Vzz holds 0.56 electrons, and the two across it 0.43 each on average. These counts move charge from anions to cations, so they compare only between sites with like neighbours, and to about 0.03 electron. In our tests an imbalance of under 0.2 electron followed the gradient poorly. In a few test crystals an s electron was worth about +3.6 mm/s of shift, and a p electron −0.4.", "The remaining notes are on the crystal's structure and ground state.", "The crystal's relaxation moved far from the starting structure."]}, "run_times": {"this_property": ["r²SCAN+rVV10 single point with electric field gradients (20 atoms, 72 k-points): 17 s on 16 vCPUs (Intel Xeon).", "r²SCAN+rVV10 single point (20 atoms, 72 k-points): 34 s on 16 vCPUs (Intel Xeon).", "Together these used 14 vCPU-minutes."]}}